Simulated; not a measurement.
{"formula": "LaSeS", "space_group": "I4/mmm", "property": "electric field gradients and quadrupole couplings", "method": {"name": "r²SCAN", "program": "dft", "known_error": "In our tests on 74 crystals, 83 quadrupole couplings of various elements lay typically 10% from the measured ones, and within 25% four times in five, though small ones can be far off."}, "notes": ["The gradients are for atoms at rest. Vzz is the tensor's principal value of largest size. A coupling is the size of eQVzz/h, for the isotope's tabulated quadrupole moment Q (Stone, IAEA, INDC(NDS)-0833, 2021)."], "caution": "Some of these results are doubtful; see the notes after them.", "values": {"sites": {"La": {"Vzz_1e21_V_per_m2": -2.01, "asymmetry": 0.0, "Vzz_axis": "along c (towards a neighbouring S)", "isotope": "139La", "quadrupole_coupling_size_MHz": 10.0, "highest_NQR_line_MHz": 2.14}, "Se": {"Vzz_1e21_V_per_m2": -23.6, "asymmetry": 0.33}, "S": {"Vzz_1e21_V_per_m2": -3.06, "asymmetry": 0.0, "isotope": "33S", "quadrupole_coupling_size_MHz": 5.14, "highest_NQR_line_MHz": 2.57}}}, "structure": {"cell": {"a": 4.141, "c": 16.948}, "sites": [["La", "4e", 0, 0, 0.1429], ["Se", "4c", 0, 0.5, 0], ["S", "4e", 0, 0, 0.316]], "relaxed_in": "r²SCAN", "starting_structure": "a calculated one from the Alexandria database"}, "ground_state": {"method": "r²SCAN", "program": "dft", "energy_above_hull_meV_per_atom": 49, "magnetic_order": "none"}, "notes_on_the_results": {"notes": ["At Se and S, a coarser mesh of k-points may change the gradient by up to a quarter, or by 0.04 × 10²¹ V/m² where it is small.", "The remaining notes are on the crystal's structure and ground state.", "The crystal lies 49 meV per atom above another structure of this formula, one from the Materials Project in space group P2_1/c."]}, "run_times": {"this_property": ["r²SCAN single point with electric field gradients (6 atoms, 2,700 k-points): 6 s on 16 vCPUs (AMD EPYC).", "r²SCAN single point with electric field gradients (6 atoms, 1,600 k-points): 13 s on 4 vCPUs (AMD EPYC).", "Together these used 2.5 vCPU-minutes."]}}